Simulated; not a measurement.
{"formula": "Nd3NbO7", "space_group": "Pnma", "property": "band gap under pressure", "method": {"name": "r²SCAN, from cells of slightly less and more volume with the shape and atoms relaxed, at 0 K", "program": "our DFT code", "known_error": "In our tests of r²SCAN on nine mostly stiff crystals without moments, the gap's dE/d ln V was on average 1.0 eV from the measured one and its dE/dP 7 meV per GPa, though a soft crystal's error per GPa can be many times that; none of those tests used our PAW files with 4f in the core."}, "notes": ["With 4f held in the core, the band edges are those of the other electrons, and the real crystal may have a 4f level between them.", "The remaining notes are on the crystal's structure and ground state.", "Nd is calculated as trivalent, with its 4f electrons held in the core, so their moment and levels are left out. Its PAW file is pslibrary's, regenerated with an added f projector that was set by agreement with VASP.", "The gap in r²SCAN is usually too narrow, but the 4f levels that are left out, above all Pr's and Tb's, can really lie inside a wide gap, and make the real one narrower still."], "caution": "Some of these results are doubtful; see the notes after them.", "values": {"gap_slope_with_pressure_meV_per_GPa": -4.9, "gap_slope_with_log_volume_eV": 0.58, "least_direct_gap_slope_with_log_volume_eV": 0.53, "hydrostatic_bulk_modulus_GPa": 120}, "structure": {"cell": {"a": 7.61, "b": 10.947, "c": 7.678}, "sites": [["Nd", "4c", 0.0125, 0.25, 0.2069], ["Nd", "8d", 0.2497, 0.5246, 0.046], ["Nb", "4c", 0.0038, 0.25, 0.7468], ["O", "4c", 0.2465, 0.25, 0.671], ["O", "8d", 0.0365, 0.1275, 0.9474], ["O", "8d", 0.0435, 0.615, 0.4064], ["O", "8d", 0.2438, 0.6176, 0.7723]], "relaxed_in": "r²SCAN", "starting_structure": "a calculated one from the Materials Project"}, "ground_state": {"method": "r²SCAN", "program": "our DFT code", "energy_above_hull_meV_per_atom": 0, "band_gap_eV": 3.45, "magnetic_order_without_4f_moments": "none"}, "notes_on_the_results": {"notes": ["With 2% less and more volume (steps of 0.02 in ln V), and the shape and atoms relaxed, the pressure changes by +2.45 and −2.34 GPa, which is a bulk modulus of 120 GPa. Each 1% of volume changes a by 0.27%, b by 0.11% and c by 0.62%.", "The r²SCAN gap changes by −15 meV when squeezed and by +8 meV when stretched, so dE/d ln V is 0.58 eV and dE/dP is −4.9 meV per GPa. The two sides differ, so that slope is rough.", "The least direct gap changes by −13 meV when squeezed and by +8 meV when stretched, so its dE/d ln V is 0.53 eV and its dE/dP is −4.4 meV per GPa. The two sides differ, so that slope is rough.", "A slope of under 1 eV in the volume is within the method's error, so even its sign is unsure."]}, "run_times": {"this_property": ["Our DFT code, r²SCAN relaxation in a fixed cell, 8 runs (44 atoms, 72 k-points): from 21 s (1 step) to 2.9 min (4 steps) on 16 vCPUs, summing to 13 min.", "Our DFT code, r²SCAN single point with band energies, 3 runs (44 atoms, 3×3×3 k-mesh): from 24 s (bands at 34 k-points) to 32 s (bands at 33 k-points) on 16 vCPUs (Intel Xeon), summing to 80 s.", "Together these used 3.8 vCPU-hours."]}}